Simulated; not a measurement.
{"property": "adsorption energy beyond DFT", "adsorbate": "O", "adsorbate_name": "oxygen atom", "adsorbate_formula": "O", "surface": "bare Pt(111)", "series": ["Adsorption of single atoms on bare Pt(111), changing the element", "Adsorption of OHx on bare Pt(111), changing the number of H", "Adsorption of O on the close-packed faces of bare metals, changing the metal"], "definition": "The energy of the slab with one adsorbate, less those of the relaxed clean slab and the free adsorbate, so that a negative one means binding. It has no zero-point, thermal or spin–orbit term.", "slab": "The slab was cut from the bulk crystal, with 4 atomic layers. The lowest 2 are held at the bulk's places. Its cell has 64 Pt, and one adsorbate on one side, which is 0.94 per nm².", "structures": "A value beyond DFT is from single points on r²SCAN+rVV10's lattice and structures, and not at its own minimum. The structure with the adsorbate is the lowest found in which it stays whole, from poses that learned potentials proposed. It is bonded to 3 Pt of the surface, in a hollow with no atom of the next layer beneath it.", "methods": {"RPA": "Exact exchange and the RPA's correlation on PBEsol's orbitals, with PAW, cutoffs of 570 eV for the orbitals and 200 eV for the response, and the DFT code's own corrections for that cutoff and for the mesh. It takes the whole slab, without spin, in a cell 20 Å high, with a shifted 2×2 mesh, and the free adsorbate in a box, spin-polarised, with 2 unpaired electrons. The slab has Fermi–Dirac smearing of 0.1 eV.", "the functionals": "Plane-wave PAW DFT, with a dipole correction and Gaussian smearing of 0.2 eV, extrapolated to none. r²SCAN+rVV10 relaxed the slabs at a cutoff of 570 eV with a Γ-centred 3×3 mesh. rev-vdW-DF2, vdW-DF2 and RPBE each relaxed the lowest structure and its references again, with no search of its own (so a looser form may be lower in it) and with the slab scaled to its own lattice, at 510 eV (570 for vdW-DF2). The free adsorbate is in a box, at Γ with 0.01 eV of smearing. The DFT code's cutoffs are the middle of a smooth edge, and its single points have its search for lower electronic states. The slab's runs have no spin, and that with the adsorbate was tested for a magnetic state."}, "known_errors": {"beyond DFT": "Against 14 measured energies of H, O, I, CH₃, CO and NO on late transition metals, RPA erred by 0.12 eV (6%) on average, which met our marks; r²SCAN+rVV10 erred by 0.54 eV (27%) in the same cases. In tests of convergence alone, a finer mesh or a higher response cutoff moved the RPA by 0.01 eV (1%) on average.", "the functionals": "Against 21 measured energies of atoms, CH₃, CO and NO on late transition metals, most at a higher coverage than ours, r²SCAN+rVV10 failed our check. It missed them by 0.55 eV on average (23% of their mean), always binding too strongly, and changes between like cases by 0.14 eV (38%). The other methods' errors in the energies were 20% in rev-vdW-DF2, 8% in vdW-DF2 and 8% in RPBE. For CO and NO alone r²SCAN+rVV10's error was 51%, and it put CO on another site on 4 of 5 metals where it is measured on top. Against the RPA on its own structures, on Cu, Ru, Mo and TiN, r²SCAN+rVV10 bound molecules more strongly by 0.42 eV on average (44%, in 38 cases), and atoms and radicals by 0.45 eV (12%, in 17). rev-vdW-DF2 did so by 21% and 13%. In 70 random cases, two searches that were at least as thorough as this one differed by over 0.05 eV in five (by up to 1.2 eV, or about 50%), and in a sixth only one of them found a minimum with the molecule whole. So a lower structure is missed in a few per cent or more. In 25 cases, 1.3 to 2 times the area moved the energy by 0.02 eV on average (1%), and 0.19 at most. On ten metallic faces two more held layers moved CO's and O's energies by 0.06 eV on average (2%), and by 0.13 at most."}, "notes": ["The energies here count from the unsheared slab, with the crystal's own stacking."], "doubts": ["Some of these results are doubtful; see the notes after them."], "adsorption_energy_eV": {"RPA": -3.55, "r²SCAN+rVV10": -4.21, "rev-vdW-DF2": -4.39, "vdW-DF2": -4.0, "RPBE": -3.79}, "agreement": "All the methods agree on the sign.", "structure": {"about": "In Å, from the slab's nearest atom, with z along the outward normal.", "cell_ang": [[11.102, 0.0, 0.0], [-5.551, 9.615, 0.0], [0.0, 0.0, 24.0]], "adsorbate": ["O 0.00 1.71 1.08"], "nearest_atoms_of_the_slab": ["Pt 0.00 0.00 0.00", "Pt -1.49 2.57 0.00", "Pt 1.49 2.57 0.00", "Pt -2.81 0.09 -0.07", "Pt 2.81 0.09 -0.07", "Pt 0.00 4.96 -0.07", "Pt 0.00 3.31 -2.32", "Pt -1.38 0.92 -2.32", "Pt 1.39 0.92 -2.32", "Pt 1.40 -2.32 -0.05"]}, "notes_on_the_results": {"doubts": ["In r²SCAN+rVV10, the DFT code gave the warning unconfirmed_nonmagnetic_state for the slab with the adsorbate."]}, "run_times": ["the RPA on PBEsol's orbitals, in the DFT code, 2 runs (64 to 65 atoms): 144 to 146 s each on one H200.", "the RPA on PBEsol's orbitals, in the DFT code (1 atoms): 11 s on one H100."]}